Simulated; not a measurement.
{"formula": "Mg4TiNb3N8", "space_group": "R-3m", "property": "Bader charges", "method": {"name": "r²SCAN, with Bader's analysis of the density", "program": "our DFT code", "known_error": "In our tests on over 100 crystals, our DFT code's and VASP's mean charges of an element differed by 0.01 e in the median, and by about 0.3 e at most, in perchlorates, where our DFT code's match a calculation with all the electrons."}, "notes": ["A Bader charge is not an oxidation state: in a salt it's usually smaller, and in an alloy it also counts how the atoms share the space.", "Our own script averages the atoms' charges, and gives any maximum of the density on a bond between two like atoms of a non-metal or metalloid to those atoms.", "Electrons between the atoms, as in an electride, count as an atom's unless the density has a maximum there."], "structure": {"cell": {"a": 6.092, "c": 15.351}, "sites": [["Mg", "3a", 0, 0, 0], ["Mg", "9e", 0.5, 0, 0], ["Ti", "3b", 0, 0, 0.5], ["Nb", "9d", 0.5, 0, 0.5], ["N", "6c", 0, 0, 0.2486], ["N", "18h", 0.1653, 0.8347, 0.5796]], "relaxed_in": "r²SCAN", "starting_structure": "a calculated one from the Alexandria database"}, "values": {"mean_charges_e": {"Mg": 1.73, "Ti": 1.96, "Nb": 2.18, "N": -1.92}, "mean_basin_volumes_Å3": {"Mg": 4.6, "Ti": 7.7, "Nb": 10.2, "N": 13.5}}, "ground_state": {"method": "r²SCAN", "program": "our DFT code", "energy_above_hull_meV_per_atom": 67, "magnetic_order": "none"}, "run_times": {"this_property": ["Our DFT code, r²SCAN single point with Bader charges (16 atoms, 11×11×11 k-mesh): 14 s on 16 vCPUs (AMD EPYC)."]}}